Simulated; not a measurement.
{"formula": "Li2Pb3US6", "space_group": "C2/m", "property": "band gap", "method": {"name": "HSE06, without phonons or spin–orbit coupling", "program": "dft", "known_error": "We have no test on such magnets, and in our tests on four magnetic dioxides of actinides HSE06 missed the measured gap by 0.3 eV on average."}, "notes": ["Whether the gap is direct is judged in the zone of the magnetic cell, which is twice as large as the crystal's primitive cell and folds its bands.", "Spin–orbit coupling, which is left out, splits a partly filled f shell, and may change this gap markedly.", "The remaining notes are on the crystal's structure and ground state.", "A partly filled 5f shell has several states in r²SCAN, and a calculation can end in one that is up to 0.1 eV per atom above the lowest, with another gap and another ranking of the magnetic orders.", "The ground state's moments on uranium are the spins alone, without the orbital moments that spin–orbit coupling brings. The real moments on uranium, and their order, may be quite different, or they may vanish.", "r²SCAN puts the filled 5f levels of uranium too high and the empty ones too low, so the real gap may be much wider than r²SCAN's.", "r²SCAN can choose the wrong magnetic order, or give one to a crystal that really has none."], "caution": "The crystal's structure or ground state is in some doubt; see the notes after the results.", "structure": {"cell": {"a": 6.949, "b": 12.107, "c": 7.152, "beta": 107.91}, "sites": [["Li", "4g", 0, 0.1816, 0], ["Pb", "2c", 0, 0, 0.5], ["Pb", "4h", 0, 0.3331, 0.5], ["U", "2b", 0, 0.5, 0], ["S", "4i", 0.264, 0, 0.2453], ["S", "8j", 0.2378, 0.3404, 0.2189]], "relaxed_in": "r²SCAN", "starting_structure": "a calculated one from the Alexandria database"}, "values": {"band_gap_eV": 2.29, "gap_type": "indirect", "least_direct_gap_eV": 2.34, "band_gap_with_spin_orbit_eV": null}, "ground_state": {"method": "r²SCAN", "program": "dft", "energy_above_hull_meV_per_atom": 27, "band_gap_eV": 0.94, "band_gap_with_spin_orbit_eV": 0.74, "magnetic_order": "antiferromagnetic", "kind_of_order_is_decided_in_this_method": false}, "notes_on_the_results": {"notes": ["HSE06 with spin–orbit coupling isn't set up here for magnets. The change that the coupling makes in r²SCAN would leave a gap of 2.09 eV, but what it does to this partly filled shell there needn't hold in HSE06.", "The remaining notes are on the crystal's structure and ground state.", "The magnetic order is undecided, since the lowest states are too close to rank with confidence.", "The gap depends on the order: in r²SCAN and on the same k-points, another state, with a net moment of 2.0 μB per formula unit, has a gap that is 0.23 eV narrower."]}, "run_times": {"this_property": ["HSE06 single point with band energies (24 atoms, 12 k-points, bands at 4 k-points, spin-polarised): 71 min on 16 vCPUs (Intel Xeon).", "HSE06 single point with band energies (24 atoms, 12 k-points, bands at 4 k-points, spin-polarised): 13 min on 32 vCPUs (Intel Xeon).", "PBEsol+U single point, 2 runs (24 atoms, 9 k-points, spin-polarised): 18 s to 6.8 min each on 4 vCPUs (Intel Xeon).", "PBEsol+U search for the lowest filling of the orbitals (24 atoms, 9 k-points, spin-polarised, light settings): 7.2 min on 4 vCPUs (Intel Xeon).", "Together these used 27 vCPU-hours."]}}